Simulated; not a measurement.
{"formula": "Hf3CuN", "space_group": "Cmcm", "property": "Bader charges", "method": {"name": "r²SCAN, with Bader's analysis of the density", "program": "our DFT code", "known_error": "In our tests on over 100 crystals, our DFT code's and VASP's mean charges of an element differed by 0.01 e in the median, and by about 0.3 e at most, in perchlorates, where our DFT code's match a calculation with all the electrons."}, "notes": ["Sites are numbered by element in the order of the structure's list, and are given only where an element's atoms differ by 0.05 e or more.", "A Bader charge is not an oxidation state: in a salt it's usually smaller, and in an alloy it also counts how the atoms share the space.", "Our own script averages the atoms' charges, and gives any maximum of the density on a bond between two like atoms of a non-metal or metalloid to those atoms.", "Electrons between the atoms, as in an electride, count as an atom's unless the density has a maximum there.", "The values leave out spin–orbit coupling."], "structure": {"cell": {"a": 3.289, "b": 11.037, "c": 8.716}, "sites": [["Hf", "4c", 0, 0.0566, 0.25], ["Hf", "8f", 0, 0.3695, 0.0542], ["Cu", "4c", 0, 0.7502, 0.25], ["N", "4a", 0, 0, 0]], "relaxed_in": "r²SCAN", "starting_structure": "a calculated one from the Alexandria database"}, "values": {"mean_charges_e": {"Hf": 1.29, "Cu": -1.86, "N": -2.02}, "charges_of_unlike_sites_e": {"Hf1": 1.16, "Hf2": 1.36}, "mean_basin_volumes_Å3": {"Hf": 15.4, "Cu": 20.9, "N": 11.9}}, "ground_state": {"method": "r²SCAN", "program": "our DFT code", "energy_above_hull_meV_per_atom": 0, "magnetic_order": "none"}, "run_times": {"this_property": ["Our DFT code, r²SCAN single point with Bader charges (10 atoms, 600 k-points): 57 s on 4 vCPUs (AMD EPYC)."]}}